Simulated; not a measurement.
{"formula": "LaNi2Si", "space_group": "P6_3/mmc", "property": "optical response and colour of a metal", "method": {"name": "r²SCAN", "program": "dft", "known_error": "In our tests on 21 metals, its reflectance near 633 nm missed the measured one by 4 percentage points in the median, but by 19 to 28 in copper, TiN and AuAl₂, and in an earlier test by 38 in VN."}, "notes": ["The spectrum is that of independent particles, without local fields or spin–orbit coupling. The free electrons' damping isn't calculated, but taken as 0.1 eV. The transitions between bands are smeared by 0.1 eV, and their lifetimes, which would smooth peaks and dips, are left out.", "A reflectance is a flat surface's at normal incidence, and the colour is that of its mirror reflection in daylight. They and ε are means over polarisations. The film is free-standing and has that mean ε, and the sunlight is AM1.5G. The sphere is far smaller than the wavelength, and a value for a range is a mean over photon energy.", "r²SCAN misplaces the f levels of La, so the transitions from or to them are unreliable.", "The lowest plasmon is taken as the first energy at which ε₁ rises through zero with an ε₂ under 2, or under 5 if that zero is sharp. The strongest peak of energy loss can lie far higher. Over 8 eV ε₁ often grazes zero, so the plasmon can be many eV wide, and another zero could have counted. Its energy hasn't been tested against measurement."], "values": {"unscreened_plasma_energy_of_free_electrons_eV": 4.73, "least_unscreened_plasma_energy_over_polarisations_eV": 2.77, "polarisation_of_plasmon_and_onset": "across c", "lowest_plasmon_eV": 12.79, "interband_onset_eV": null, "reflectance_percent": {"450 nm": 47, "550 nm": 50, "633 nm": 55, "650 nm": 55}, "permittivity_at_633_nm": {"ε1": -4.0, "ε2": 16}, "interband_ε2": {"0.5 eV": 47, "0.75 eV": 34, "1 eV": 23, "1.25 eV": 16, "1.5 eV": 18, "2 eV": 15, "3 eV": 11, "5 eV": 7.4}, "plasmonic_quality_−ε1/ε2_at_633_nm": 0.25, "colour_CIELAB": {"L*": 76, "a*": 3, "b*": 4, "C*": 5}, "sunlight_absorbed_by_an_opaque_piece_percent": 42, "daylight_through_a_10_nm_film_percent": 34, "width_of_hyperbolic_range_eV": 0.0, "absorption_of_a_small_sphere_in_water_um2_per_um3": {"400 to 700 nm": 20, "700 to 1350 nm": 6.5}, "mean_interband_ε2_from_800_to_2500_nm": 26}, "structure": {"cell": {"a": 4.014, "c": 10.015}, "sites": [["La", "2c", "1/3", "2/3", 0.25], ["Ni", "4f", "1/3", "2/3", 0.543], ["Si", "2a", 0, 0, 0]], "relaxed_in": "r²SCAN", "starting_structure": "a calculated one from the Open Quantum Materials Database"}, "ground_state": {"method": "r²SCAN", "program": "dft", "energy_above_hull_meV_per_atom": 12, "magnetic_order": "none"}, "notes_on_the_results": {"notes": ["The free electrons' plasma energy is 4.73 eV (5.4 across c and 2.8 along c). The plasmon is given for light polarised across c, where the crystal conducts best. That polarisation's ε₁ first rises through zero at 3.83 eV, but with an ε₂ of 6.5 that is too damped to count as a plasmon. The lowest zero that is sharp, or has little loss, is the plasmon at 12.79 eV.", "Up to 8 eV, the mean ε₂ of the transitions between bands has a local peak of 6.3 at 6.9 eV. For light polarised across c, the ε₂ of the transitions between bands is already over 1 at 0.3 eV, the lowest energy that is looked at, so no onset is given. A clear window, in which it stays under 1 just above the plasmon, is looked for only where the plasmon lies under 5 eV.", "At 633 nm, by axis, ε is −5.8 + 17i across c and −0.24 + 14i along c. Depending on the polarisation, it reflects 59% across c and 48% along c, a contrast of 11 points.", "The absorption of a small sphere of it in water has no strong, clear peak between 0.5 and 5 eV, but rises to 60 μm² per μm³ by 5 eV. The sphere's plasmon needs ε₁ near −3.5 and a small ε₂.", "From 1.98 eV to 3.13 eV, ε₁ is negative for one polarisation and positive for another, and that is the widest of several such stretches. But to count as hyperbolic it has to be larger in size than ε₂ in both, and no such range is 0.05 eV wide. Within that stretch it comes nearest at 2.19 eV, where ε is −5.4 + 12i across c and 5.7 + 12i along c.", "The remaining notes are on the crystal's structure and ground state.", "The crystal lies 12 meV per atom above another structure of this formula, a measured one (COD 7245810) in space group R-3m."]}, "run_times": {"this_property": ["r²SCAN single point with independent-particle optics (8 atoms, 605 k-points, 138 bands, k·p interpolation between the k-points): 79 s on 4 vCPUs (AMD EPYC)."]}}